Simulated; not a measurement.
{"formula": "In2AsP", "space_group": "P-4m2", "property": "point defect", "of": {"defect": "O on As's site"}, "method": {"name": "HSE06 supercell at one k-point, with the atoms held where r²SCAN+rVV10 left them after a search in PBEsol, and corrected for its size", "program": "VASP 6.6.1, with our DFT code for the band gap and the permittivities, and pydefect 0.10.1 for the correction", "known_error": "Twenty donors' levels were 0.13 eV from measured ones on average, but the eight deeper than 0.1 eV were 0.3 off and the worst 1.2."}, "notes": ["Charges from +1 to −1 were calculated, in a supercell of 48 atoms whose images lie 11.2 Å apart. There, at one mean-value k-point, away from Γ, VASP relaxed seven defect structures with PBEsol, and then, with r²SCAN+rVV10, the best at each charge that the defect held. A relaxation stops, often at its first step in the second functional, once it is predicted to gain under 4 meV more in the first or 8 meV in the second, and that gain is counted. One that runs out of steps may have up to 50 meV left. The size correction (after Kumagai and Oba) uses a static permittivity of 13.9 to 14.0 by axis.", "Only the nearest neighbours are listed, so longer bonds may be left out.", "A shallow level's depth isn't the hybrid's own, since the model takes its mass and permittivity from the study in r²SCAN."], "caution": "Some of these results are doubtful; see the notes after them.", "structure": {"cell": {"a": 4.231, "c": 5.98}, "sites": [["In", "2g", 0, 0.5, 0.2578], ["As", "1a", 0, 0, 0], ["P", "1c", 0.5, 0.5, 0.5]], "relaxed_in": "r²SCAN+rVV10", "starting_structure": "a calculated one from the Materials Project"}, "values": {"host_band_gap_eV": 0.88, "stable_charges": [1, 0], "transition_levels": [{"charges": "+1/0", "above_valence_band_eV": 0.88, "below_conduction_band_eV": 0.0, "kind": "shallow donor"}]}, "ground_state": {"method": "r²SCAN+rVV10", "program": "our DFT code", "energy_above_hull_meV_per_atom": 5, "magnetic_order": "none"}, "notes_on_the_results": {"notes": ["VASP then ran HSE06 on three of the defect's structures and on the perfect cell, with the atoms held. Those are the states that were stable in r²SCAN or might become so, and the hybrid hasn't tested any other charge. The valence-band top is the perfect cell's highest level, moved by r²SCAN's step from its k-point to the true top, and the gap of 0.9 eV is HSE06's by our DFT code.", "As the Fermi level rises through the gap, the defect's charge goes from +1 to 0. (+1/0) is shallow: no deeper state of its electron was found, and a hydrogen-like model with a calculated band mass of 0.069 free-electron masses binds it by under 0.01 eV. No negative state was found to be stable in the gap (though the crossing (+1/−1) lies only 0.20 eV inside the conduction band).", "Counting from the valence-band top, the study from r²SCAN+rVV10's energies, in the same gap, has (+1/0) at 0.83 eV.", "At a charge of +1, it has 4 In at 2.34 Å, where As had 4 In at 2.62 Å.", "Another form of this crystal is 3 meV per atom lower, so this one may be unstable to a distortion that this supercell can't hold.", "The remaining notes are on the crystal's structure and ground state.", "At its size, the gap in r²SCAN+rVV10 is typically 20 to 40% too narrow, by our tests, and can be under half the real one."]}, "run_times": {"this_property": ["Our DFT code, r²SCAN single point, 2 runs (4 atoms): 4 s (96 k-points) and 6 s (392 k-points) on 4 vCPUs (AMD EPYC).", "Our DFT code, r²SCAN single point with band energies, 3 runs (4 atoms): from 6 s (216 k-points, bands at 3 k-points) to 10 s (216 k-points, bands at 123 k-points) on 4 vCPUs (AMD EPYC), summing to 22 s.", "Our DFT code, HSE06 single point (4 atoms, 245 k-points): 21 s on 16 vCPUs (AMD EPYC).", "Our DFT code, r²SCAN DFPT Γ-point phonons, permittivity and Born charges with their ground state (4 atoms, 392 k-points, further k-points of its own for the field's response): 32 s on 16 vCPUs (AMD EPYC).", "pydefect, finite-size charge corrections, 9 runs: 2 to 3 s each on 4 vCPUs (AMD EPYC), summing to 19 s.", "Its runs, timed or not, include those on the perfect crystal, and the semilocal search for the defect's structures."]}}